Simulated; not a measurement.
{"formula": "NiTh(PO4)2", "space_group": "P-3m1", "property": "refractive index and optical absorption", "method": {"name": "r²SCAN+U by independent particles, moved to HSE06's gap, without excitons, local fields, phonons or spin–orbit coupling", "program": "dft", "known_error": "We have no test on magnets, and in our tests on 54 other crystals with direct gaps over 1.2 eV, it missed the refractive index measured below the gap by 3% on average."}, "notes": ["In a magnet one shift for all transitions is crude, and those within an ion's own shell, which colour many such crystals, are missing.", "The onsets share the error of HSE06's gap. In our tests on 44 magnetic insulators of 3d metals, HSE06 missed the measured gap, mostly an edge of absorption, by 0.7 eV on average, and was usually too wide.", "The remaining notes are on the crystal's structure and ground state.", "In our tests on oxides of divalent Mn or Ni, the gap in r²SCAN with a U was mostly too narrow, by up to 1.8 eV.", "r²SCAN+U can choose the wrong magnetic order, or give one to a crystal that really has none."], "structure": {"cell": {"a": 5.102, "c": 6.673}, "sites": [["Ni", "1a", 0, 0, 0], ["Th", "1b", 0, 0, 0.5], ["P", "2d", "1/3", "2/3", 0.2765], ["O", "2d", "1/3", "2/3", 0.5076], ["O", "6i", 0.168, 0.832, 0.209]], "relaxed_in": "r²SCAN+U (U = 2.4 eV on Ni)", "starting_structure": "a calculated one from the Alexandria database"}, "values": {"refractive_index_at_long_wavelengths": 1.76, "electronic_permittivity": 3.08, "refractive_index_at_589_nm": 1.78, "refractive_index_at_589_nm_by_polarisation": {"across c": 1.77, "along c": 1.79}, "birefringence_at_long_wavelengths": 0.02, "birefringence_at_589_nm": 0.02, "abbe_number": 55, "onset_of_direct_absorption_at_1_per_μm_eV": 6.12, "onset_above_band_gap_eV": 0.15, "onset_of_direct_absorption_at_10_per_μm_eV": 6.35, "direct_absorption_at_589_nm_per_μm": 0, "efficiency_of_an_ideal_solar_cell_0.5_μm_thick_by_direct_absorption_percent": 0.0}, "ground_state": {"method": "r²SCAN+U", "program": "dft", "energy_above_hull_meV_per_atom": 38, "magnetic_order": "antiferromagnetic"}, "notes_on_the_results": {"notes": ["Every transition is moved up by 1.29 eV, which makes the least direct gap 6.01 eV, as in HSE06. The band gap in HSE06 is 5.97 eV, and without phonons nothing is absorbed between the two.", "The transition across r²SCAN+U's least direct gap is forbidden or nearly so: its Kane energy 2|p|²/m is under 0.01 eV. The first transition at that point whose mean Kane energy is 1 eV or more lies 1.70 eV higher.", "The polarisations' onsets lie close together: their spread, from where one reaches 1 per μm to where all do, is 0.06 eV.", "Up to 13 eV, the mean ε₂, smoothed by 0.1 eV, has peaks of 1.8 at 7.0 eV, 2.2 at 8.1 eV and 3.2 at 11.9 eV."]}, "run_times": {"this_property": ["HSE06 single point with band energies (24 atoms, 30 k-points, bands at 6 k-points, spin-polarised): 79 s on 16 vCPUs (Intel Xeon).", "r²SCAN+U single point with independent-particle optics (24 atoms, 144 k-points, 190 bands, k·p interpolation between the k-points, spin-polarised): 2.7 min on 16 vCPUs (Intel Xeon).", "r²SCAN+U single point with independent-particle optics (24 atoms, 144 k-points, 1 k-point for the optics, 78 empty bands, spin-polarised): 43 s on 16 vCPUs (Intel Xeon).", "Together these used 75 vCPU-minutes."]}}